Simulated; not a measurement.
{"formula": "SrCoP2O7", "space_group": "P2_1/c", "property": "altermagnetism and spin splitting", "method": {"name": "r²SCAN+U (U = 2.3 eV on Co)", "program": "dft", "known_error": "Its classing of a given order agreed with a second analysis for all 137 antiferromagnets in our tests, so it is as sure as the calculated order and structure."}, "notes": ["These values belong to the calculated collinear order, which may well not be the real one, and another order would have others.", "The remaining notes are on the crystal's structure and ground state.", "In our tests on oxides, the gap in r²SCAN with a U missed measured ones by 0.5 eV on average, and was about as often too wide as too narrow.", "r²SCAN+U can choose the wrong magnetic order, or give one to a crystal that really has none."], "caution": "Some of these results are doubtful; see the notes after them.", "structure": {"cell": {"a": 5.337, "b": 8.243, "c": 13.774, "beta": 112.68}, "sites": [["Sr", "4e", 0.0082, 0.1609, 0.2219], ["Co", "4e", 0.2829, 0.6493, 0.6048], ["P", "4e", 0.3344, 0.1996, 0.0193], ["P", "4e", 0.4176, 0.0352, 0.6655], ["O", "4e", 0.1139, 0.1846, 0.9095], ["O", "4e", 0.1935, 0.0601, 0.7053], ["O", "4e", 0.2688, 0.0986, 0.1], ["O", "4e", 0.3198, 0.1135, 0.55], ["O", "4e", 0.3179, 0.6191, 0.7655], ["O", "4e", 0.3775, 0.6668, 0.4733], ["O", "4e", 0.4784, 0.6413, 0.1525]], "relaxed_in": "r²SCAN+U (U = 2.3 eV on Co)", "starting_structure": "a measured one from the Crystallography Open Database"}, "values": {"is_altermagnet": false, "largest_spin_moment_within_a_sphere_μB": 2.59, "best_other_order_less_best_altermagnet_meV_per_magnetic_atom": -0.2}, "ground_state": {"method": "r²SCAN+U", "program": "dft", "energy_above_hull_meV_per_atom": 0, "magnetic_order": "antiferromagnetic", "kind_of_order_is_decided_in_this_method": false}, "notes_on_the_results": {"notes": ["In the calculated order, spins are opposed in all of the Co–Co pairs at 4.10 Å and in all at 4.99 Å. The real crystal's pattern can be another.", "It isn't an altermagnet, since an inversion takes one spin's atoms to the other's, which makes the two spins' bands the same at every k-point. Of the orders that were searched, the best altermagnet lies within 0.5 meV per Co of it, which is too close to rank. That compares the best order of each sort on the structure and k-points of the search's rougher runs, and so leaves out what each gains by relaxing.", "The remaining notes are on the crystal's structure and ground state.", "The magnetic order is undecided, since the lowest states are too close to rank with confidence."]}}